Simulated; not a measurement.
{"formula": "NbVO4", "space_group": "C2", "property": "magnetic ground state among collinear orders", "method": {"name": "r²SCAN+U (U = 1 eV on V)", "program": "dft", "known_error": "On oxides and halides with a U in our tests, it told rightly whether a magnet has a net moment or is an antiferromagnet in 158 of 184, missed measured ordered moments by 0.3 μB on average, and gave an order to 10 of 11 that really have none. Its competing phases and elements may have used one too. Put on one zero, their energies agreed within 0.13 meV per atom in nine of ten, but about one magnetic run in fifty ended in another state."}, "notes": ["The moments are spins alone, and a site's is that within a sphere whose radius is about 0.4 of its atom's shortest bond.", "In our tests on oxides, the gap in r²SCAN with a U missed measured ones by 0.5 eV on average, and was about as often too wide as too narrow."], "caution": "Some of these results are doubtful; see the notes after them.", "values": {"magnetic_order": "ferromagnetic", "kind_of_order_is_decided_in_this_method": true, "net_moment_μB_per_formula_unit": 2.0, "magnetisation_T": 0.32, "site_moments_μB": {"V": 1.54}, "list_of_orders": [{"order": "parallel spins", "energy_meV_per_magnetic_atom": 0}, {"order": "spins opposed in none of the V–V pairs at 3.90 Å, none at 5.50 Å and all at 5.54 Å", "energy_meV_per_magnetic_atom": 1.9}, {"order": "spins opposed in 1/4 of the V–V pairs at 3.90 Å, half at 5.50 Å and half at 5.54 Å", "energy_meV_per_magnetic_atom": 13.7}, {"order": "spins opposed in half of the V–V pairs at 3.90 Å, none at 5.50 Å and all at 5.54 Å", "energy_meV_per_magnetic_atom": 26}, {"order": "spins opposed in all of the V–V pairs at 3.90 Å, none at 5.50 Å and all at 5.54 Å", "energy_meV_per_magnetic_atom": 50}]}, "structure": {"cell": {"a": 5.52, "b": 5.501, "c": 5.537, "beta": 119.15}, "sites": [["Nb", "2a", 0, 0, 0], ["V", "2b", 0, 0.2732, 0.5], ["O", "4c", 0.201, 0.0113, 0.4116], ["O", "4c", 0.2107, 0.2679, 0.9296]], "relaxed_in": "r²SCAN+U (U = 1 eV on V)", "starting_structure": "a calculated one from the Materials Project"}, "ground_state": {"method": "r²SCAN+U", "program": "dft", "energy_above_hull_meV_per_atom": 62}, "notes_on_the_results": {"notes": ["By their coarse meshes of k-points, the list's energies can be several meV off.", "The crystal lies 62 meV per atom above another structure of this formula, one from OQMD in space group C2/m.", "The pairs that O bridges at over 140° are V–O–V at 3.90 Å (155°).", "This is the lowest state found from nine collinear starts. The list's distances and energies, per V, are from rougher runs with fewer k-points, on the structure relaxed from parallel spins. With the full k-points, and relaxed only where that promised a gain, the best other state lies 1.9 meV per V higher. The list leaves out further states, from +28 up.", "The electrons with a U may settle in several states, and this is the lowest that a search found in this cell."]}}